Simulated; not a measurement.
{"formula": "V2CrRh", "space_group": "P4/mmm", "property": "magnetic ground state among collinear orders", "method": {"name": "r²SCAN", "program": "dft", "known_error": "On metals of V to Ni other than oxides and halides in our tests, it told rightly whether a magnet has a net moment or is an antiferromagnet in 82 of 96, made strong magnets' net moments 14% too large on average, and gave moments to 13 of 22 that have no magnetic order. Its competing phases and elements may have used any of our builds. Put on one zero, their energies agreed within 0.13 meV per atom in nine of ten, but about one magnetic run in fifty ended in another state."}, "notes": ["The moments are spins alone, and a site's is that within a sphere whose radius is about 0.4 of its atom's shortest bond.", "The polarisation is averaged over about 0.1 eV.", "Moments that are too large can reverse the polarisation's sign, as they do in iron.", "r²SCAN puts the magnetic metals Cr, Fe and Co too low in energy beside many of their compounds, so one that has been made can seem unstable, most of all where that element is among its competing phases.", "In our tests r²SCAN made most magnetic metals' net moments too large, a few by over half. A weak moment can be several times too large, and even a large one may not be real."], "caution": "Some of these results are doubtful; see the notes after them.", "values": {"magnetic_order": "ferrimagnetic", "kind_of_order_is_decided_in_this_method": true, "net_moment_μB_per_formula_unit": 1.03, "magnetisation_T": 0.23, "site_moments_μB": {"V": 1.14, "Cr": -1.5, "Rh": 0.06}, "spin_polarisation_at_fermi_level_percent": 79, "list_of_orders": [{"order": "the ground state's order (spins opposed in all of the Cr–V pairs at 2.47 Å)", "energy_meV_per_magnetic_atom": -0.4}, {"order": "no moments", "energy_meV_per_magnetic_atom": 0}]}, "structure": {"cell": {"a": 2.954, "c": 6.023}, "sites": [["V", "2g", 0, 0, 0.2362], ["Cr", "1c", 0.5, 0.5, 0], ["Rh", "1d", 0.5, 0.5, 0.5]], "relaxed_in": "r²SCAN", "starting_structure": "a calculated one from the Alexandria database"}, "ground_state": {"method": "r²SCAN", "program": "dft", "energy_above_hull_meV_per_atom": 51}, "notes_on_the_results": {"notes": ["By their coarse meshes of k-points, the list's energies can be several meV off.", "Spins are opposed in all of the Cr–V pairs at 2.53 Å and in none of the V–V pairs at 2.84 Å.", "This is the lowest state found from 20 collinear starts. The list's distances and energies, per V or Cr atom, are from rougher runs with fewer k-points, on the structure relaxed from parallel spins. With the two compared states relaxed and with the full k-points, this state lies 15.2 meV per V or Cr atom below the state without moments.", "This order ends lower than in the list, after a relaxation that strains the crystal by up to 1.2% and shifts atoms by up to 0.05 Å."]}}